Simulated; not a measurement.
{"property": "binding of a point defect to a dislocation", "host": "AlSb", "host_structure": "zinc-blende", "dislocation": "30° Shockley partial", "burgers_vector": "1/6⟨112⟩, 2.52 Å long", "line": "⟨110⟩", "glide_plane": "{111}", "core": "Sb core", "form": "glide set, with its core atoms paired along the line", "defect": "Ga in place of Sb", "series": ["Substitutes for Sb, and its vacancy, at the 30° Shockley partial (Sb core) in AlSb, by defect", "Ga in place of Sb at the dislocations of AlSb, by dislocation"], "definition": "The defect's energy in the perfect crystal less that at its best place found at the core, each over the same cell without it, so that a positive value means attraction. The defect is defined by the atoms added and removed, and may take any shape. The main value has the Fermi level at the middle of each method's own gap, and on each side the charge that HSE06 makes stable there, among those found. The cores' own bands keep their filling.", "cell": "A periodic cell of 576 atoms, 17.5 Å long along the line, has two straight dislocations of opposite sign, joined by a ribbon of intrinsic stacking fault. Each lies 21 Å from the nearest other, and the cell was strained to cancel its mean stress, except along the line. The two cores are chemically unlike, and can carry opposite charges, which shifts each one's electrostatic potential. One dislocation takes the defect.", "method": "Plane-wave PAW DFT in our DFT code, at 0 K, with no vibrations or spin–orbit coupling. Every run has a cutoff of 330 eV (the middle of its fade, and below the program's default for many elements), with our DFT code's larger frozen core for Sb, and Gaussian smearing of 0.01 eV. r²SCAN relaxed the structures, at its own lattice. The values in HSE06 and a dielectric-dependent r²SCAN hybrid (9.7% exact exchange, which is 1/ε∞ in r²SCAN) are single points on those. Each supercell's energy follows our DFT code's search for lower electronic states, magnetic ones included. The reference is a perfect supercell of 576 atoms with the same length along the line. Forces are under 0.02 eV/Å, at the k-point (¼, ¼, ¼). Charged cells have Kumagai and Oba's correction, with r²SCAN's static permittivity (a mean of 11.6), and the two cells are aligned by the potential at the atoms farthest from the cores. A charge counts only where our own test finds its carriers bound to the defect, and not spread through the cell or along a core. A carrier that only a hybrid's own relaxation would trap is missed.", "search": "At the core the learned potential PET-MAD made 62 relaxations, from unlike sites and from random leaps. At each charge of the main search another learned potential relaxed 42 starts. DFT relaxed 25 structures: the lowest of those and some sites picked for their strain or bonding, and at other charges its own lowest and some with a bond opened, and some for their likeness to the crystal's best. The perfect crystal was searched likewise, with 10 in DFT.", "known_errors": "This kind of calculation missed its small check against measurements. In Si, r²SCAN binds neutral O 44% and neutral B 90% more strongly than measured, and neutral Au 53% more weakly, though measurements average over sites. A weaker check of sites, mostly against images of nitride alloys, passed with 9 of 10: in eight cases in GaN, AlN and diamond (four from one experiment) r²SCAN puts the solute on the observed side of the core, as its size alone would, and in GaN it picks the dislocation that gathers more Al, but not the one that gathers more Mg. Binding energies in other hosts, and the charge levels, are unchecked. In 15 repeats, a cell with 1.8 times the atoms changed r²SCAN's binding by 0.025 eV (3%) on average, and by up to 0.08 eV (20%) for a charged dopant in GaAs. In 5, a longer line changed it by 0.016 eV (1%) on average. In 29 random cases, two searches from different seeds, one twice as wide and neither with exchanges of atoms, gave main values within 0.05 eV in 25. For a vacancy and an interstitial in SiC they differed by 0.6 and 0.7 eV (19 and 66%). In 6 cases the energy at some charge differed by over 0.1 eV, so the other charges and the levels are less sure. On 67 bindings in 14 semiconductors, r²SCAN in VASP differed by 0.024 eV (2%) on average, and at most by 0.18 eV (43%), for Cu in InP. That leaves out five in which VASP ended in another spin state, and those in which it gave no value. In 58 tests of r²SCAN, PBEsol and RPBE on small cells, these settings gave forces within 0.5% of those at 600 eV with the default cores.", "doubts": ["A charged defect's binding here includes the electrostatic potential of a charged line, which depends on the distance to the other core, and in a real crystal on its screening."], "charge": {"at_the_core": -2, "in_the_perfect_crystal": -2}, "binding_energy_eV": {"r²SCAN": 1.03, "HSE06": 1.08, "dielectric-dependent r²SCAN hybrid": 1.08}, "agreement": "All find attraction. They span 0.05 eV, or 5% of their mean size.", "by_charge": {"+2": {"r²SCAN at the core": "leaves holes in a band", "r²SCAN in the perfect crystal": "leaves holes in a band"}, "+1": {"r²SCAN at the core": "leaves holes in a band", "r²SCAN in the perfect crystal": "4 Al at 2.59–2.62 Å, 3.0 μB"}, "0": {"r²SCAN at the core": "3 Al + 1 Sb at 2.50–2.78 Å, 0.0 μB", "r²SCAN in the perfect crystal": "4 Al at 2.46–2.64 Å, 0.0 μB", "binding_eV": {"r²SCAN": 0.97, "HSE06": 1.0}}, "−1": {"r²SCAN at the core": "3 Al + 1 Sb at 2.45–2.81 Å, 1.0 μB", "r²SCAN in the perfect crystal": "4 Al at 2.46–2.56 Å, 1.0 μB", "binding_eV": {"r²SCAN": 0.98, "HSE06": 1.02}}, "−2": {"r²SCAN at the core": "3 Al + 1 Sb at 2.42–2.89 Å, 0.0 μB", "r²SCAN in the perfect crystal": "4 Al at 2.44 Å, 0.0 μB", "binding_eV": {"r²SCAN": 1.03, "HSE06": 1.08}}, "−3": {"r²SCAN at the core": "3 Al + 1 Sb at 2.42–2.92 Å, 1.0 μB, but not stable while the clean core is neutral, so the core itself may hold these carriers", "r²SCAN in the perfect crystal": "not calculated"}}, "charge_levels": {"about": "Transitions between the charges that count, in eV above the perfect crystal's valence edge, so with no shallow, hydrogen-like ones. HSE06 has only the charges that r²SCAN makes stable, or nearly so, in or near its gap, at the core or in the crystal. The core's are given only within the window in which the clean core stays neutral, as judged by the clean array's bands and by opening a bond to trap two carriers.", "r²SCAN": {"crystal's_gap": 1.52, "in_the_perfect_crystal": {"+1/0": 0.06, "0/−1": 0.18, "−1/−2": 0.58}, "window": [0.14, 0.78], "at_the_core": {"0/−1": 0.18, "−1/−2": 0.53}, "binding_eV_with_the_Fermi_level_at_the_window's_ends": [0.97, 1.03]}, "HSE06": {"crystal's_gap": 1.79, "in_the_perfect_crystal": {"+1/0": 0.15, "0/−1": 0.32, "−1/−2": 0.73}, "window": [0.14, 1.01], "at_the_core": {"0/−1": 0.3, "−1/−2": 0.68}, "binding_eV_with_the_Fermi_level_at_the_window's_ends": [0.99, 1.08]}}, "by_place": {"about": "r²SCAN's binding at each unlike place that it relaxed, with the charge 0 there and in the perfect crystal.", "columns": ["x from the core's middle (Å)", "y", "the clean site's volume (% over the crystal's)", "nearest atoms", "binding (eV)"], "rows": [[-0.2, -1.2, 8.3, "3 Al + 1 Sb at 2.50–2.78 Å", 0.97], [-0.1, -1.2, 7.6, "3 Al + 1 Sb at 2.49–2.81 Å", 0.96], [-2.0, 2.7, 5.8, "4 Al at 2.52–2.73 Å", 0.63], [1.3, -4.4, -4.5, "4 Al at 2.47–2.62 Å", 0.4], [10.6, 9.9, 0.0, "4 Al at 2.47–2.62 Å", 0.05, "between the dislocations"]]}, "structures_in_r²SCAN": {"about": "Of the main states. Atoms are given in Å from the guest, with z along the line, and at the core y normal to {111}. The crystal's nearest neighbours are 2.68 Å apart. A Löwdin charge depends on its basis, and suits only a comparison of the two places.", "clean_core": {"period_ang": 8.74, "in_8.74_ang_of_line": {"rings_of_3_4_5_or_7_atoms": {"5": 3}, "atoms_without_their_four_usual_neighbours": {"Sb bonded to 3 Al and 1 Sb": 2}}, "shortest_and_longest_bonds_ang": {"Al–Sb": [2.63, 2.77], "Sb–Sb": [2.93, 2.93]}, "least_and_greatest_bond_angle_deg": [92, 124]}, "at_the_core": {"ang_from_the_core's_middle": 1.1, "side": "the extra half-plane's (compressed)", "clean_site's_Voronoi_volume_percent_over_the_crystal's": 7.6, "clean_site's_neighbours": {"Al": 3, "Sb": 1}, "electron's_potential_energy_at_the_clean_site_over_the_far_atoms'_eV": -0.57, "nearest_atoms": "3 Al + 1 Sb at 2.42–2.89 Å", "ang_off_its_site": 0.14, "host_atoms_that_moved_over_0.3_bonds": 0, "Lowdin_charge_e": -0.44, "moment_added_to_the_cell_muB": 0.0, "charge_correction_eV": 0.22, "atoms": ["Ga 0.00 0.00 0.00", "Al -2.18 1.05 -0.08", "Al 0.02 -2.42 -0.46", "Al 2.09 1.01 -0.87", "Sb 0.01 0.00 2.89", "Sb 3.70 0.18 1.18", "Sb 1.31 -3.57 1.56", "Sb -3.40 0.19 -2.39", "Sb -3.66 0.21 1.99", "Al 2.37 1.05 3.31", "Sb -1.91 3.74 0.31", "Sb -2.46 -3.44 -0.35", "Al 0.04 -2.54 3.67", "Sb 2.04 3.69 -1.46", "Sb 1.21 -3.35 -2.74", "Al 0.67 4.55 0.63", "Sb 3.50 0.20 -3.07", "Al 3.73 -2.49 1.37", "Al -2.15 1.06 4.06", "Al -3.70 -2.47 1.83"]}, "in_the_perfect_crystal": {"nearest_atoms": "4 Al at 2.44 Å", "ang_off_its_site": 0.0, "host_atoms_that_moved_over_0.3_bonds": 0, "Lowdin_charge_e": -0.66, "moment_added_to_the_cell_muB": 0.0, "charge_correction_eV": 0.22, "atoms": ["Ga 0.00 0.00 0.00", "Al -1.15 0.81 -1.99", "Al -1.15 0.81 1.99", "Al 0.00 -2.44 0.00", "Al 2.30 0.81 0.00", "Sb -0.02 0.02 4.33", "Sb 2.53 3.52 0.00", "Sb -1.26 3.52 2.19", "Sb -1.26 3.52 -2.19", "Sb 3.77 0.02 2.15", "Sb -0.02 0.02 -4.34", "Sb -2.48 -3.56 0.00", "Sb -3.74 0.02 -2.19", "Sb 1.24 -3.56 2.15", "Sb -3.74 0.02 2.19", "Sb 1.24 -3.56 -2.15", "Sb 3.77 0.02 -2.15"]}}, "run_times": ["r²SCAN relaxation of the host alone in the dipole's cell, with a search for lower electronic states, in our DFT code (576 atoms): 37 s on one H100.", "a search of a defect's sites and shapes, with the learned potential PET-MAD, 2 runs (576 atoms): 135 to 144 s each on 16 vCPUs (Intel Xeon).", "r²SCAN relaxation of the defect in the dipole's cell, with a search for lower electronic states, in our DFT code, 25 runs (576 atoms): 38 to 130 s each on one H100.", "relaxations with a learned potential, and not DFT, 10 runs (576 atoms): 3 to 7 s each on one shared H100.", "HSE06 single point of the defect in the dipole's cell, with a search for lower electronic states, in our DFT code, 5 runs (576 atoms): 67 to 164 s each on one H100.", "HSE06 single point of the host alone in the dipole's cell, with a search for lower electronic states, in our DFT code (576 atoms): 66 s on one H100.", "r²SCAN relaxation of carriers that the clean core traps, in the dipole's cell, with a search for lower electronic states, in our DFT code, 2 runs (576 atoms): 40 to 42 s each on one H100.", "HSE06 single point of carriers that the clean core traps, in the dipole's cell, with a search for lower electronic states, in our DFT code (576 atoms): 70 s on one H100.", "dielectric-dependent r²SCAN hybrid single point of the defect in the dipole's cell, with a search for lower electronic states, in our DFT code (576 atoms): 93 s on one H100.", "dielectric-dependent r²SCAN hybrid single point of the host alone in the dipole's cell, with a search for lower electronic states, in our DFT code (576 atoms): 89 s on one H100.", "r²SCAN relaxation of the host alone in the perfect supercell, with a search for lower electronic states, in our DFT code (576 atoms): 31 s on one H100.", "r²SCAN relaxation of the defect in the perfect supercell, with a search for lower electronic states, in our DFT code, 10 runs (576 atoms): 37 to 130 s each on one H100.", "HSE06 single point of the defect in the perfect supercell, with a search for lower electronic states, in our DFT code, 4 runs (576 atoms): 65 to 78 s each on one H100.", "HSE06 single point of the host alone in the perfect supercell, with a search for lower electronic states, in our DFT code (576 atoms): 67 s on one H100.", "dielectric-dependent r²SCAN hybrid single point of the defect in the perfect supercell, with a search for lower electronic states, in our DFT code (576 atoms): 116 s on one H100.", "dielectric-dependent r²SCAN hybrid single point of the host alone in the perfect supercell, with a search for lower electronic states, in our DFT code (576 atoms): 93 s on one H100."]}